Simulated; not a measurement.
{"formula": "Ta2O5", "space_group": "Pmma", "property": "Seebeck coefficient against doping and temperature", "of": {"carriers": "holes"}, "method": {"name": "Boltzmann equation at a constant relaxation time, on HSE06's bands with spin–orbit coupling, as our own script fitted them to its levels and r²SCAN's", "program": "The DFT code and BoltzTraP2 26.3.1", "known_error": "In our only tests with gaps over 1 eV in r²SCAN, on three oxides and TiCoSb, whose gaps reach 2.2 eV, it fell short of all 14 measured coefficients, typically by a third."}, "notes": ["BoltzTraP2 interpolated the bands from 259 k-points that symmetry leaves distinct, and misses further points near the edges by about 1 meV.", "Each mass is that of one parabolic band with as many holes and the same conductivity or Seebeck coefficient.", "The values without an axis are for grains of all orientations side by side.", "While one sign of carrier conducts, the coefficient depends on how the relaxation time changes with energy, and not on its length. The second set of values has scattering in proportion to the density of states, which in doped crystals missed measurements by more, nearly always falling short, and sometimes had the wrong sign.", "Doping only moves the Fermi level in the static crystal's bands, which is crude at 10²¹ per cm³. Phonon drag and polarons are left out, and whether the crystal can be so doped or so heated isn't calculated.", "The remaining notes are on the crystal's structure and ground state.", "The gap in r²SCAN is typically 20 to 30% too narrow, by our tests."], "caution": "Some of these results are doubtful; see the notes after them.", "values": {"net_doping_per_cm3": [1e+18, 1e+19, 1e+20, 1e+21], "seebeck_coefficient_microvolt_per_K": {"300 K": [579, 382, 193, 63], "600 K": [680, 482, 288, 129], "900 K": [751, 553, 357, 183]}, "seebeck_coefficient_with_scattering_by_density_of_states_microvolt_per_K": {"300 K": [523, 326, 142, 19], "600 K": [608, 410, 216, 53], "900 K": [666, 468, 272, 97]}, "seebeck_coefficient_by_axis_microvolt_per_K": {"a": {"300 K": [584, 387, 199, 59], "600 K": [673, 475, 280, 99], "900 K": [722, 524, 326, 139]}, "b": {"300 K": [584, 386, 198, 73], "600 K": [693, 495, 302, 145], "900 K": [767, 569, 373, 197]}, "c": {"300 K": [562, 365, 172, 20], "600 K": [641, 443, 248, 96], "900 K": [721, 523, 329, 173]}}, "conductivity_over_relaxation_time_1e18_per_ohm_m_s": {"300 K": [0.016, 0.16, 1.6, 12], "600 K": [0.014, 0.14, 1.3, 11], "900 K": [0.011, 0.11, 1.1, 9.8]}, "conductivity_over_relaxation_time_by_axis_1e18_per_ohm_m_s": {"a": {"300 K": [0.011, 0.11, 1.1, 9.4], "600 K": [0.0095, 0.095, 0.93, 7.4], "900 K": [0.0073, 0.073, 0.71, 5.7]}, "b": {"300 K": [0.027, 0.27, 2.7, 23], "600 K": [0.025, 0.25, 2.4, 22], "900 K": [0.022, 0.22, 2.2, 20]}, "c": {"300 K": [0.0098, 0.098, 0.93, 4.1], "600 K": [0.0067, 0.066, 0.62, 3.7], "900 K": [0.0047, 0.046, 0.45, 3.4]}}, "fermi_level_below_the_valence_band_top_eV": {"300 K": [-0.11, -0.05, 0.02, 0.16], "600 K": [-0.28, -0.16, -0.03, 0.13], "900 K": [-0.48, -0.3, -0.12, 0.09]}, "conductivity_mass_in_electron_masses": {"300 K": [1.8, 1.8, 1.8, 2.3], "600 K": [2.1, 2.1, 2.1, 2.6], "900 K": [2.5, 2.5, 2.5, 2.9]}, "seebeck_mass_in_electron_masses": {"300 K": [1.9, 1.9, 1.9, 2.2], "600 K": [2.1, 2.1, 2.2, 2.5], "900 K": [2.4, 2.5, 2.5, 2.8]}, "highest_power_factor_over_relaxation_time_1e10_W_per_m_K2_s": {"300 K": 6.3, "600 K": 18, "900 K": 33}, "doping_at_that_power_factor_per_cm3": {"300 K": 2e+20, "600 K": 1e+21, "900 K": 1e+21}, "seebeck_coefficient_at_that_power_factor_microvolt_per_K": {"300 K": 138, "600 K": 129, "900 K": 183}, "gap_of_these_bands_eV": 3.49}, "structure": {"cell": {"a": 7.337, "b": 3.841, "c": 6.178}, "sites": [["Ta", "2a", 0, 0, 0], ["Ta", "2e", 0.25, 0, 0.4677], ["O", "2b", 0, 0.5, 0], ["O", "2e", 0.25, 0, 0.1238], ["O", "2f", 0.25, 0.5, 0.4335], ["O", "4i", 0.0644, 0, 0.6871]], "relaxed_in": "r²SCAN", "starting_structure": "a calculated one from the Materials Project"}, "ground_state": {"method": "r²SCAN", "program": "dft", "energy_above_hull_meV_per_atom": 43, "magnetic_order": "none"}, "notes_on_the_results": {"notes": ["The bands are r²SCAN's, corrected by a fit to HSE06's own levels at 42 k-points. Near the edges the fit misses a point that is left out of it by about 4 meV, on average.", "The bands have a gap of 3.49 eV, against a gap of 2.49 eV in r²SCAN with spin–orbit coupling.", "Within 0.3 eV of their top, the valence bands have maxima at the zone-boundary point k = (0, 0.5, 0) (one valley) and at the zone-boundary point k = (0, 0.5, 0.5) (one valley, 0.24 eV lower). Here k is in the reciprocal axes of the conventional cell. Valleys with a barrier of under 15 meV between them count as one.", "The highest power factor is sought among the dopings of 10¹⁷ to 10²¹ per cm³ that give the coefficient the carriers' own sign, and leave the Fermi level within 0.5 eV of the gap. At 600 and 900 K it is still rising at one of those limits.", "The remaining notes are on the crystal's structure and ground state.", "The crystal lies 43 meV per atom above another structure of this formula, one built by analogy with a form of Nb₂O₅, in space group C2/c.", "Another structure of this formula, one from the Materials Project in space group C2/m, lies 29 meV per atom below the crystal."]}, "run_times": {"this_property": ["r²SCAN+SOC single point with band energies, 5 runs (14 atoms, 48 k-points): from 8 s (bands at 12 k-points) to 21 s (bands at 92 k-points) on 16 vCPUs (AMD EPYC), summing to 83 s.", "Gaussian-process model of a hybrid's correction to the bands, 3 runs: 2 s each on 4 vCPUs (AMD EPYC), summing to 6 s.", "HSE06+SOC single point with band energies, 3 runs (14 atoms, 45 k-points, light settings): from 72 s to 78 s (both of those: bands at 9 k-points) on 16 vCPUs (AMD EPYC), summing to 3.7 min.", "BoltzTraP2, band interpolation and Boltzmann transport (14 atoms, 12 bands, 259 irreducible k-points): 8 s on 4 vCPUs (AMD EPYC).", "BoltzTraP2, band interpolation and search for valleys (14 atoms, 12 bands, 259 irreducible k-points): 3 s on 4 vCPUs (AMD EPYC).", "Together these used 83 vCPU-minutes."]}}